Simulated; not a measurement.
{"formula": "Ba2SrZn", "space_group": "P4/mmm", "property": "electric field gradients and quadrupole couplings", "method": {"name": "r²SCAN", "program": "dft", "known_error": "These runs use the DFT code's usual PAW data, as the ground state did."}, "notes": ["The gradients are for atoms at rest. Vzz is the tensor's principal value of largest size. A coupling is the size of eQVzz/h, for the isotope's tabulated quadrupole moment Q (Stone, IAEA, INDC(NDS)-0833, 2021).", "The gradients are those of the magnetic state, whose order, uneven filling of the orbitals or slight distortion can give a site a gradient or an asymmetry that the structure's symmetry forbids. Where it makes a site's atoms differ, the largest is given. An NQR line leaves out the hyperfine field of that order, which would split it.", "The remaining notes are on the crystal's structure and ground state.", "r²SCAN can give a metal moments that are too large, or that the real one lacks, and can choose the wrong order."], "caution": "Some of these results are doubtful; see the notes after them.", "structure": {"cell": {"a": 4.18, "c": 10.844}, "sites": [["Ba", "2g", 0, 0, 0.3245], ["Sr", "1c", 0.5, 0.5, 0], ["Zn", "1d", 0.5, 0.5, 0.5]], "relaxed_in": "r²SCAN", "starting_structure": "a calculated one from the Alexandria database"}, "values": {"sites": {"Ba": {"Vzz_1e21_V_per_m2": 1.5, "asymmetry": 0.0, "isotope": "137Ba", "quadrupole_coupling_size_MHz": 8.54, "highest_NQR_line_MHz": 4.27}, "Sr": {"Vzz_1e21_V_per_m2": -2.39, "asymmetry": 0.0, "isotope": "87Sr", "quadrupole_coupling_size_MHz": 17.6, "highest_NQR_line_MHz": 2.94}, "Zn": {"Vzz_1e21_V_per_m2": 1.21, "asymmetry": 0.0, "Vzz_axis": "along c", "isotope": "67Zn", "quadrupole_coupling_size_MHz": 3.58, "highest_NQR_line_MHz": 1.07}}}, "ground_state": {"method": "r²SCAN", "program": "dft", "energy_above_hull_meV_per_atom": null, "magnetic_order": "ferromagnetic", "kind_of_order_is_decided_in_this_method": false}, "notes_on_the_results": {"notes": ["At Ba and Sr, a coarser mesh of k-points may change the gradient by up to a quarter, or by 0.04 × 10²¹ V/m² where it is small.", "The remaining notes are on the crystal's structure and ground state.", "The magnetic order is undecided, since no order with opposed spins was tried.", "We don't give the energy above the hull, which is in doubt."]}, "run_times": {"this_property": ["r²SCAN single point with electric field gradients (4 atoms, 5,488 k-points, spin-polarised): 4.6 min on 16 vCPUs (Intel Xeon).", "r²SCAN single point with electric field gradients on a coarser k-mesh as a check (4 atoms, 2,000 k-points, spin-polarised): 2.3 min on 4 vCPUs (Intel Xeon).", "Together these used 83 vCPU-minutes."]}}